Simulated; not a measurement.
{"subject": "A step of wet etching: the Si–O bond of Si(OH)F₂–OSiH₃, attacked in water by H₃PO₄, with 3 further water molecules", "context": "The cluster is a free molecule that stands for one site of SiO₂, with no lattice to hold it. The etchant is met in hot phosphoric acid. Clusters and etchants are crossed systematically, so this needn't be a workable etch, and one step's rate isn't a film's etch rate.", "cluster_smiles": "O[Si:1](F)(F)[O:2][SiH3]", "etchant_smiles": "[OH:3]P(O)(O)=O", "numbered_atoms": "1 is the centre, 2 leaves it, and 3 or an atom like it attacks. Protons on N, O, S and halogens are free to move, so the names are of the starting forms.", "total_charge": 0, "method": {"search": "A learned potential (OrbMol-v2), with a correction for the solvent that we fitted to DFT, searched at random for the complexes, intermediates and saddles, with protons passing directly or by way of the other molecules. It kept only paths on which the named etchant breaks the named bond, though a water may bind the centre too, and which leave the cluster's other bonds whole. So an attack by another of the molecules, on another bond or on a capping group may be faster. Most of that search ran on a quicker network that we taught to copy the potential, which then refined the lowest. All structures are closed shells, so no path by way of radicals, or of the solid's own electrons and holes, was searched.", "structures_and_vibrations": "B3LYP-D4 in PySCF, in a C-PCM continuum of water with SMD's radii (but at least 2 Å for metals), then converged the lowest candidates, followed each saddle downhill to both its ends by relaxations in short steps, and gave the vibrations, by differences of its forces. Its basis is def2-SVP on H to F, and def2-TZVP on heavier atoms without the main groups' f functions, with diffuse functions on N, chalcogens and halogens. Every structure, vibration and energy here is from DFT or beyond. ", "energies": "Final energies are single points by PySCF, in the def2-TZVPD basis with density fitting, in SMD's continuum of water at 25 °C, with SMD18's radii for Br and I and at least 2 Å for each metal. Elements past Kr have def2's scalar-relativistic core potentials, and there is no other relativity, no spin–orbit coupling and no counterpoise correction. The second continuum is C-PCM, with 1.2 times the van der Waals radii (1.32 Å for H, and at least 2.4 Å for metals) and no surface tensions. The values in a vacuum are on the same structures. There most ions with two or more negative charges don't bind their last electrons, which only the basis holds in. CCSD(T) is a composite estimate of its basis limit in a vacuum, with ωB97M-V's solvation energy added: Hartree–Fock in quadruple zeta, MP2's correlation extrapolated from triple and quadruple zeta (both by PySCF), and Psi4's DLPNO-CCSD(T) less its local MP2 in triple zeta, with its normal cut-offs, but for a tight one on pairs and looser ones on triples. The bases are jun-cc-pV(n+d)Z for H, B to F and Al to Cl, cc-pwCVnZ for the d block, and aug-cc-pwCVnZ less its highest diffuse shell for the heavier p block, with core potentials from Cu on. The d block's outer cores and the heavier p block's d shells are correlated, and other cores are frozen. On 14 small reactions of ours, the local approximation was 0.014 eV (0.6% of their mean size) from canonical CCSD(T) on average, and at most 0.04 eV (3%), and bound every complex a little too weakly.", "charges_and_bond_orders": "Charges, Wiberg's bond orders (both in intrinsic atomic orbitals) and frontier levels are ωB97M-V's in SMD. Atoms are numbered by their lines in that point's own structure, and angles are in degrees.", "free_energies": "A free energy adds to each method's energy the zero-point and thermal terms of a rigid rotor and harmonic oscillator, with Grimme's free-rotor entropy for soft modes, at 1 mol/L. Each state is the lowest arrangement that was found for it, with no symmetry number or entropy of conformers, so values are for one bond. Changes of conformer and of hydrogen bonds, the moves of protons away from an intermediate's centre or within the reactants' and products' complexes, and a metal's uptake of water are all taken to be fast.", "barriers_and_rates": "The barrier is the largest rise in free energy along the path, from the separate reactants, their complex, or any intermediate that is reached before that rise's top. B3LYP-D4, with estimated thermal terms, judges which minima off the path are so reached. But where such a minimum seemed deep enough to raise the barrier, and its way in lay within about 30 kJ/mol of that top, ωB97M-V at 25 °C settles it for all methods. Every method's barrier is along the path that is lowest by ωB97M-V, which needn't be its own lowest. Rates are Eyring's, with no tunnelling or recrossing. The continuum is that of pure water at 25 °C at every temperature, which is a rough stand-in for a hot or concentrated bath, and its own entropy is counted in the energy. Bringing molecules together costs a gas's entropy here, so a barrier from the separate reactants probably grows too fast with temperature, by roughly 15 kJ/mol in 100 K, and these rates give no reliable activation energy."}, "known_errors": "These calculations missed their check against measurements, in every method. On 31 measured rates of molecules in water, ωB97M-V's barriers are 13 kJ/mol (17%) off on average, which is over a hundredfold in rate. It orders 49 of 53 clearly different pairs of molecules' rates rightly, but its differences are about as far off as the measured ones are large. Against 19 etch rates of Si, Ge and their compounds, each taken as one site's barrier, it's 27 kJ/mol (30%) off, and orders only 16 of 21 clear pairs rightly, so it doesn't predict selectivities. Its 22 activation energies are 30 kJ/mol (51%) too low on average. No molecule tested an oxidation, fluoride's attack on Si, or any bond of Si or Ge but Si–O, and nothing tested HfO₂, ZrO₂, a low-k film or any III–V compound but AlN. For Si–O bonds, ωB97M-V's barriers are 13 kJ/mol (19%) too high on average for four methylsiloxanes with H₃O⁺ and OH⁻, but 30 (30%) too low against six etch rates of silica. In our own tests, three new searches in place of the one, with an earlier and less thorough way of following them up, moved 102 barriers by 4 kJ/mol (6%) on average, 13 of them by over 10, and by at most 26. Converging and vibrating the structures again in a triple-zeta basis on every atom moved 21 smaller cases' barriers by 1.2 kJ/mol (1.4%) on average, and by at most 4. The forces leave out the grid's response. Adding it, on a finer grid, moved 34 structures' free energies by 0.3 kJ/mol on average (0.4% of a typical barrier), and by at most 3.", "separate_reactants": {"about": "The zero of every level is the cluster alone at 1 mol/L, and the etchant together with its waters at 1 mol/L, each in the continuum.", "cluster": {"centre": "Si2", "centre's_charge": 2.09, "centre's_neighbours": [{"atoms": "Si2–O5", "group": "O(Si), which leaves", "length_ang": 1.585, "bond_order": 0.78, "charge": -1.02, "hydrogen_bonds_accepted": 0}, {"atoms": "Si2–O1", "group": "OH", "length_ang": 1.609, "bond_order": 0.79, "charge": -0.91, "hydrogen_bonds_accepted": 0, "angle_from_the_leaving_atom": 111}, {"atoms": "Si2–F3", "group": "F", "length_ang": 1.598, "bond_order": 0.64, "charge": -0.58, "hydrogen_bonds_accepted": 0, "angle_from_the_leaving_atom": 110}, {"atoms": "Si2–F4", "group": "F", "length_ang": 1.598, "bond_order": 0.64, "charge": -0.58, "hydrogen_bonds_accepted": 0, "angle_from_the_leaving_atom": 110}], "highest_filled_eV": -11.554, "lowest_empty_eV": 0.622, "imaginary_modes_counted_as_real_per_cm": ["61i"]}, "etchant_with_its_waters": {"molecules": "H₃PO₄ + 3 H₂O", "highest_filled_eV": -11.023, "imaginary_modes_counted_as_real_per_cm": ["14i"]}}, "mechanism": "associative: the centre takes a new group, and the bond breaks afterwards", "lowest_path_found": [{"point": "the reactants' complex", "molecules": "Si₂H₄O₂F₂ + H₃PO₄ + 3 H₂O", "free_energy_at_25_C_kJ_per_mol": {"ωB97M-V": 10.6, "PBE0-D3(BJ)": 7.3, "r²SCAN-D4": 4.9, "LC-ωPBE-D3(BJ)": 10.9, "CCSD(T)": 15.6, "ωB97M-V in C-PCM": 11.3}, "energy_without_thermal_terms_by_ωB97M-V_kJ_per_mol": -50.3, "centre": "Si2", "centre's_charge": 2.05, "centre's_neighbours": [{"atoms": "Si2–O5", "group": "O(Si), which leaves", "length_ang": 1.596, "bond_order": 0.77, "charge": -1.02, "hydrogen_bonds_accepted": 0}, {"atoms": "Si2–O1", "group": "OH", "length_ang": 1.596, "bond_order": 0.84, "charge": -0.93, "hydrogen_bonds_accepted": 0, "angle_from_the_leaving_atom": 118}, {"atoms": "Si2–F3", "group": "F", "length_ang": 1.6, "bond_order": 0.63, "charge": -0.58, "hydrogen_bonds_accepted": 0, "angle_from_the_leaving_atom": 107}, {"atoms": "Si2–F4", "group": "F", "length_ang": 1.61, "bond_order": 0.61, "charge": -0.57, "hydrogen_bonds_accepted": 1, "angle_from_the_leaving_atom": 109}]}, {"point": "saddle 1", "what": "Between the two ends of its descents, Si2–O9 forms.", "unstable_mode_per_cm": "146i", "that_mode_mostly_changes": ["Si2–O9"], "free_energy_at_25_C_kJ_per_mol": {"ωB97M-V": 33.7, "PBE0-D3(BJ)": 36.4, "r²SCAN-D4": 31.5, "LC-ωPBE-D3(BJ)": 36.4, "CCSD(T)": 44.6, "ωB97M-V in C-PCM": 33.6}, "energy_without_thermal_terms_by_ωB97M-V_kJ_per_mol": -32.2, "centre": "Si2", "centre's_charge": 2.0, "centre's_neighbours": [{"atoms": "Si2–O5", "group": "O(Si), which leaves", "length_ang": 1.617, "bond_order": 0.72, "charge": -1.02, "hydrogen_bonds_accepted": 0}, {"atoms": "Si2–O1", "group": "OH", "length_ang": 1.62, "bond_order": 0.8, "charge": -0.92, "hydrogen_bonds_accepted": 0, "angle_from_the_leaving_atom": 123}, {"atoms": "Si2–F3", "group": "F", "length_ang": 1.647, "bond_order": 0.56, "charge": -0.62, "hydrogen_bonds_accepted": 0, "angle_from_the_leaving_atom": 100}, {"atoms": "Si2–F4", "group": "F", "length_ang": 1.613, "bond_order": 0.62, "charge": -0.59, "hydrogen_bonds_accepted": 0, "angle_from_the_leaving_atom": 114}, {"atoms": "Si2–O9", "group": "O(P)", "length_ang": 2.228, "bond_order": 0.24, "charge": -1.0, "hydrogen_bonds_accepted": 0, "angle_from_the_leaving_atom": 85}]}, {"point": "intermediate 1", "what": "an adduct", "molecules": "Si₂H₇PO₆F₂ + 3 H₂O", "free_energy_at_25_C_kJ_per_mol": {"ωB97M-V": 20.6, "PBE0-D3(BJ)": 19.1, "r²SCAN-D4": 14.6, "LC-ωPBE-D3(BJ)": 19.9, "CCSD(T)": 31.4, "ωB97M-V in C-PCM": 20.6}, "energy_without_thermal_terms_by_ωB97M-V_kJ_per_mol": -49.1, "centre": "Si2", "centre's_charge": 1.97, "centre's_neighbours": [{"atoms": "Si2–O5", "group": "O(Si), which leaves", "length_ang": 1.644, "bond_order": 0.7, "charge": -1.03, "hydrogen_bonds_accepted": 0}, {"atoms": "Si2–O1", "group": "OH", "length_ang": 1.668, "bond_order": 0.7, "charge": -0.88, "hydrogen_bonds_accepted": 1, "angle_from_the_leaving_atom": 122}, {"atoms": "Si2–F3", "group": "F", "length_ang": 1.686, "bond_order": 0.53, "charge": -0.64, "hydrogen_bonds_accepted": 0, "angle_from_the_leaving_atom": 93}, {"atoms": "Si2–F4", "group": "F", "length_ang": 1.645, "bond_order": 0.58, "charge": -0.58, "hydrogen_bonds_accepted": 1, "angle_from_the_leaving_atom": 118}, {"atoms": "Si2–O11", "group": "O(P)", "length_ang": 1.833, "bond_order": 0.44, "charge": -0.96, "hydrogen_bonds_accepted": 0, "angle_from_the_leaving_atom": 89}]}, {"point": "saddle 2", "what": "Between the two ends of its descents, H22 moves from O14 to O5.", "unstable_mode_per_cm": "344i", "that_mode_mostly_changes": ["O14–H22", "O5–H22"], "free_energy_at_25_C_kJ_per_mol": {"ωB97M-V": 46.2, "PBE0-D3(BJ)": 41.7, "r²SCAN-D4": 35.0, "LC-ωPBE-D3(BJ)": 43.4, "CCSD(T)": 57.6, "ωB97M-V in C-PCM": 48.1}, "energy_without_thermal_terms_by_ωB97M-V_kJ_per_mol": -20.0, "note": "By ωB97M-V, with the thermal terms, it lies under a neighbouring minimum, and so is no barrier from that side.", "centre": "Si2", "centre's_charge": 1.98, "centre's_neighbours": [{"atoms": "Si2–O5", "group": "OH(Si), which leaves", "length_ang": 1.827, "bond_order": 0.45, "charge": -0.89, "hydrogen_bonds_accepted": 0}, {"atoms": "Si2–O1", "group": "OH", "length_ang": 1.647, "bond_order": 0.76, "charge": -0.91, "hydrogen_bonds_accepted": 0, "angle_from_the_leaving_atom": 88}, {"atoms": "Si2–F3", "group": "F", "length_ang": 1.633, "bond_order": 0.59, "charge": -0.58, "hydrogen_bonds_accepted": 0, "angle_from_the_leaving_atom": 87}, {"atoms": "Si2–F4", "group": "F", "length_ang": 1.7, "bond_order": 0.52, "charge": -0.6, "hydrogen_bonds_accepted": 1, "angle_from_the_leaving_atom": 175}, {"atoms": "Si2–O11", "group": "O(P)", "length_ang": 1.672, "bond_order": 0.62, "charge": -0.98, "hydrogen_bonds_accepted": 0, "angle_from_the_leaving_atom": 91}], "other_changing_bonds": [{"atoms": "O5–H22", "length_ang": 1.154, "bond_order": 0.47}, {"atoms": "O14–H22", "length_ang": 1.27, "bond_order": 0.36}]}, {"point": "intermediate 2", "what": "an adduct", "molecules": "Si₂H₇PO₆F₂ + 3 H₂O", "free_energy_at_25_C_kJ_per_mol": {"ωB97M-V": 47.0, "PBE0-D3(BJ)": 46.4, "r²SCAN-D4": 40.9, "LC-ωPBE-D3(BJ)": 45.8, "CCSD(T)": 58.3, "ωB97M-V in C-PCM": 51.8}, "energy_without_thermal_terms_by_ωB97M-V_kJ_per_mol": -24.5, "centre": "Si2", "centre's_charge": 1.99, "centre's_neighbours": [{"atoms": "Si2–O5", "group": "OH(Si), which leaves", "length_ang": 1.917, "bond_order": 0.39, "charge": -0.85, "hydrogen_bonds_accepted": 0}, {"atoms": "Si2–O1", "group": "OH", "length_ang": 1.636, "bond_order": 0.77, "charge": -0.9, "hydrogen_bonds_accepted": 0, "angle_from_the_leaving_atom": 90}, {"atoms": "Si2–F3", "group": "F", "length_ang": 1.627, "bond_order": 0.6, "charge": -0.57, "hydrogen_bonds_accepted": 0, "angle_from_the_leaving_atom": 84}, {"atoms": "Si2–F4", "group": "F", "length_ang": 1.673, "bond_order": 0.53, "charge": -0.61, "hydrogen_bonds_accepted": 1, "angle_from_the_leaving_atom": 176}, {"atoms": "Si2–O11", "group": "O(P)", "length_ang": 1.657, "bond_order": 0.64, "charge": -0.98, "hydrogen_bonds_accepted": 0, "angle_from_the_leaving_atom": 88}], "imaginary_modes_counted_as_real_per_cm": ["27i"]}, {"point": "saddle 3", "what": "Between the two ends of its descents, Si2–O5 breaks.", "unstable_mode_per_cm": "159i", "that_mode_mostly_changes": ["Si2–O5"], "free_energy_at_25_C_kJ_per_mol": {"ωB97M-V": 48.3, "PBE0-D3(BJ)": 49.0, "r²SCAN-D4": 44.2, "LC-ωPBE-D3(BJ)": 50.7, "CCSD(T)": 58.6, "ωB97M-V in C-PCM": 52.4}, "energy_without_thermal_terms_by_ωB97M-V_kJ_per_mol": -18.8, "centre": "Si2", "centre's_charge": 2.02, "centre's_neighbours": [{"atoms": "Si2–O5", "group": "OH(Si), which leaves", "length_ang": 2.3, "bond_order": 0.2, "charge": -0.88, "hydrogen_bonds_accepted": 0}, {"atoms": "Si2–O1", "group": "OH", "length_ang": 1.616, "bond_order": 0.81, "charge": -0.89, "hydrogen_bonds_accepted": 0, "angle_from_the_leaving_atom": 83}, {"atoms": "Si2–F3", "group": "F", "length_ang": 1.603, "bond_order": 0.63, "charge": -0.56, "hydrogen_bonds_accepted": 0, "angle_from_the_leaving_atom": 79}, {"atoms": "Si2–F4", "group": "F", "length_ang": 1.63, "bond_order": 0.59, "charge": -0.59, "hydrogen_bonds_accepted": 1, "angle_from_the_leaving_atom": 177}, {"atoms": "Si2–O11", "group": "O(P)", "length_ang": 1.629, "bond_order": 0.68, "charge": -0.98, "hydrogen_bonds_accepted": 0, "angle_from_the_leaving_atom": 83}]}, {"point": "the products' complex", "molecules": "SiH₃PO₅F₂ + SiH₄O + 3 H₂O", "free_energy_at_25_C_kJ_per_mol": {"ωB97M-V": 28.4, "PBE0-D3(BJ)": 19.2, "r²SCAN-D4": 17.8, "LC-ωPBE-D3(BJ)": 26.0, "CCSD(T)": 34.7, "ωB97M-V in C-PCM": 25.5}, "energy_without_thermal_terms_by_ωB97M-V_kJ_per_mol": -28.1, "centre": "Si2", "centre's_charge": 2.08, "centre's_neighbours": [{"atoms": "Si2–O5", "group": "OH(Si), which leaves", "length_ang": 4.218, "bond_order": 0, "charge": -0.9, "hydrogen_bonds_accepted": 1}, {"atoms": "Si2–O1", "group": "OH", "length_ang": 1.588, "bond_order": 0.86, "charge": -0.93, "hydrogen_bonds_accepted": 0}, {"atoms": "Si2–F3", "group": "F", "length_ang": 1.594, "bond_order": 0.65, "charge": -0.57, "hydrogen_bonds_accepted": 0}, {"atoms": "Si2–F4", "group": "F", "length_ang": 1.592, "bond_order": 0.65, "charge": -0.57, "hydrogen_bonds_accepted": 0}, {"atoms": "Si2–O11", "group": "O(P)", "length_ang": 1.624, "bond_order": 0.69, "charge": -0.98, "hydrogen_bonds_accepted": 0}], "imaginary_modes_counted_as_real_per_cm": ["60i"]}], "barrier": {"at_25_C_kJ_per_mol": {"ωB97M-V": 48.3, "PBE0-D3(BJ)": 49.0, "r²SCAN-D4": 44.2, "LC-ωPBE-D3(BJ)": 50.7, "CCSD(T)": 58.6, "ωB97M-V in C-PCM": 52.4}, "range_over_the_methods_kJ_per_mol": 14.4, "that_range_as_percent_of_ωB97M-V's_barrier": 30, "by_ωB97M-V_it_runs": "from the separate reactants to saddle 3", "its_parts_by_ωB97M-V_kJ_per_mol": {"energy_in_a_vacuum": -98.2, "the_continuum": 79.4, "zero_point_energy": 8.4, "thermal_enthalpy": -2.8, "minus_T_times_entropy": 61.5}, "the_same_rise_by_the_structures'_B3LYP-D4_kJ_per_mol": 46.9}, "rates": [{"celsius": 25, "barrier_by_ωB97M-V_kJ_per_mol": 48.3, "log10_of_the_rate_per_second_with_1_mol_per_L_of_etchant": {"ωB97M-V": 4.3, "PBE0-D3(BJ)": 4.2, "r²SCAN-D4": 5.1, "LC-ωPBE-D3(BJ)": 3.9, "CCSD(T)": 2.5, "ωB97M-V in C-PCM": 3.6}, "log10_of_the_dilute_rate_constant_from_the_separate_reactants_by_ωB97M-V_L_per_mol_s": 4.3}, {"celsius": 80, "barrier_by_ωB97M-V_kJ_per_mol": 59.5, "log10_of_the_rate_per_second_with_1_mol_per_L_of_etchant": {"ωB97M-V": 4.1, "PBE0-D3(BJ)": 4.0, "r²SCAN-D4": 4.7, "LC-ωPBE-D3(BJ)": 3.7, "CCSD(T)": 2.5, "ωB97M-V in C-PCM": 3.5}}, {"celsius": 160, "barrier_by_ωB97M-V_kJ_per_mol": 75.6, "log10_of_the_rate_per_second_with_1_mol_per_L_of_etchant": {"ωB97M-V": 3.8, "PBE0-D3(BJ)": 3.7, "r²SCAN-D4": 4.3, "LC-ωPBE-D3(BJ)": 3.5, "CCSD(T)": 2.5, "ωB97M-V in C-PCM": 3.3}}], "net_reaction": {"about": "That bond's reaction with the neutral reagent, between separate molecules in the continuum with no explicit water, each at 1 mol/L but for water, which is pure. Against eight measured equilibria, ωB97M-V's net reactions are 28 kJ/mol (109%) too favourable for the four in which HF replaces a borate's OH, and 6 (47%) off on average for the rest.", "smiles": "O=P(O)(O)O + O[Si](F)(F)O[SiH3] >> O=P(O)(O)O[Si](O)(F)F + O[SiH3]", "free_energy_at_25_C_kJ_per_mol": {"ωB97M-V": 23.0, "PBE0-D3(BJ)": 22.6, "r²SCAN-D4": 22.3, "LC-ωPBE-D3(BJ)": 23.1, "CCSD(T)": 23.3, "ωB97M-V in C-PCM": 24.6}, "energy_without_thermal_terms_by_ωB97M-V_kJ_per_mol": 20.0}, "other_saddles_or_held_points": {"about": "These are the structures' own B3LYP-D4 energies, with no thermal terms, above the reactants' complex. None is on the paths above.", "list": [{"between": ["intermediate 1", "an adduct"], "is_a_saddle": true, "energy_kJ_per_mol": 34.8, "changing_bonds_ang": ["O–H 1.09", "Si–O 2.93", "O–H 1.37"]}, {"between": ["the products' complex", "intermediate 1"], "is_a_saddle": true, "energy_kJ_per_mol": 48.2, "changing_bonds_ang": ["Si–O 2.25", "O–H 1.57"]}, {"between": ["an adduct", "an adduct"], "is_a_saddle": true, "energy_kJ_per_mol": 51.0, "changing_bonds_ang": ["O–H 1.21", "O–H 1.54", "O–H 1.22", "O–H 1.03"]}, {"between": ["the products' complex", "an adduct"], "is_a_saddle": true, "energy_kJ_per_mol": 55.7, "changing_bonds_ang": ["Si–O 2.53", "O–H 1.34", "O–H 1.10"]}]}, "starts_in_the_search": 9826, "series": ["Si–OSiH₃, with OH or F on the centre, in which what changes is the number of F groups on the centre", "Si(OH)F₂–OSiH₃ with each etchant"], "structures_ang": {"the separate cluster": ["O -1.799 0.250 1.042", "Si -0.204 0.268 1.256", "F 0.288 1.692 1.790", "F 0.234 -0.749 2.408", "O 0.548 -0.094 -0.092", "Si 0.784 -0.392 -1.704", "H -2.414 0.453 1.764", "H -0.520 -0.711 -2.328", "H 1.712 -1.537 -1.819", "H 1.371 0.819 -2.318"], "the reactants' complex": ["O 2.755 0.149 -1.447", "Si 1.765 1.296 -1.950", "F 2.635 2.248 -2.897", "F 1.327 2.277 -0.752", "O 0.469 0.863 -2.774", "Si -0.757 -0.212 -3.078", "O -0.100 -0.297 -0.055", "P 0.661 -1.292 0.898", "O -0.221 -2.548 1.175", "O 0.793 -0.581 2.293", "O 1.949 -1.664 0.251", "O -2.373 0.621 0.884", "O 1.763 1.822 2.109", "O -2.598 -1.949 1.949", "H 2.468 -0.575 -0.811", "H -1.946 0.152 -2.280", "H -1.069 -0.087 -4.520", "H -0.313 -1.589 -2.777", "H -0.952 0.106 0.296", "H -1.167 -2.353 1.526", "H 1.199 0.351 2.251", "H -3.005 0.886 0.195", "H -2.316 1.378 1.490", "H 1.664 2.078 1.175", "H 2.719 1.855 2.277", "H -2.655 -1.010 1.657", "H -2.695 -1.926 2.914"], "saddle 1": ["O 1.664 -0.903 1.420", "Si 1.004 -2.072 0.514", "F 1.412 -3.323 1.504", "F 1.818 -2.616 -0.767", "O -0.592 -2.312 0.419", "Si -2.058 -2.540 1.123", "O -1.772 0.441 -0.542", "P -0.636 0.095 -1.541", "O 0.624 -0.410 -0.921", "O -1.386 -0.931 -2.480", "O -0.342 1.327 -2.468", "O -1.090 1.402 1.688", "O 1.538 2.879 -1.491", "O 1.520 1.802 1.076", "H 1.601 0.045 1.155", "H -2.080 -3.850 1.820", "H -2.320 -1.460 2.104", "H -3.088 -2.526 0.062", "H -1.492 0.829 0.384", "H 2.389 2.787 -1.950", "H -0.859 -1.271 -3.224", "H -0.125 1.600 1.569", "H -1.133 0.709 2.367", "H 0.381 1.946 -2.133", "H 1.328 3.827 -1.529", "H 2.114 2.304 1.654", "H 1.581 2.221 0.187"], "intermediate 1": ["O 1.781 -1.144 -1.118", "Si 0.699 -1.758 -0.006", "F 1.082 -3.350 -0.407", "F -0.862 -2.031 -0.449", "O 1.091 -1.975 1.575", "Si 1.165 -1.012 2.916", "O -1.149 2.058 0.728", "P -0.088 1.351 -0.152", "O 1.146 2.272 -0.105", "O -0.569 1.288 -1.637", "O 0.203 -0.038 0.387", "O -3.499 1.138 0.392", "O -2.604 -0.324 -1.804", "O 3.295 1.060 -0.596", "H 2.261 -1.827 -1.611", "H -0.179 -0.527 3.308", "H 1.709 -1.858 4.004", "H 2.071 0.141 2.700", "H -2.124 1.719 0.622", "H -3.378 0.598 -0.423", "H 2.070 1.823 -0.316", "H 2.888 0.193 -0.846", "H -4.144 1.824 0.155", "H -1.370 0.688 -1.807", "H -2.195 -1.144 -1.469", "H -3.033 -0.551 -2.644", "H 3.734 1.386 -1.398"], "saddle 2": ["O 1.636 -1.588 -1.091", "Si 0.511 -1.310 0.079", "F 0.100 -2.353 1.267", "F -0.764 -1.924 -0.864", "O 1.868 -0.769 1.174", "Si 2.222 -1.271 2.746", "O -1.506 2.304 0.304", "P -0.329 1.611 -0.451", "O 0.911 2.423 -0.373", "O -0.736 1.385 -1.953", "O -0.209 0.194 0.203", "O -3.729 1.031 0.070", "O -2.670 -0.394 -2.047", "O 3.085 1.151 0.339", "H 1.280 -1.917 -1.930", "H 1.074 -0.998 3.635", "H 2.562 -2.709 2.747", "H 3.392 -0.460 3.146", "H -2.416 1.834 0.239", "H -3.531 0.475 -0.720", "H 2.334 1.736 0.012", "H 2.486 0.117 0.767", "H -4.472 1.597 -0.189", "H -1.506 0.750 -2.100", "H -2.131 -1.137 -1.703", "H -3.080 -0.703 -2.869", "H 3.620 0.923 -0.439"], "intermediate 2": ["O 1.618 -2.139 -1.315", "Si 0.443 -1.313 -0.533", "F -0.218 -1.869 0.846", "F -0.772 -2.012 -1.447", "O 1.749 -0.531 0.631", "Si 1.915 -0.734 2.309", "O -0.928 1.603 0.808", "P -0.417 1.659 -0.668", "O 0.648 2.675 -0.838", "O -1.637 1.926 -1.623", "O 0.055 0.213 -1.051", "O -3.008 0.116 1.098", "O -3.033 -0.328 -1.644", "O 3.006 1.344 -0.472", "H 2.525 -2.011 -1.002", "H 0.726 -0.199 3.000", "H 2.101 -2.171 2.585", "H 3.123 0.042 2.662", "H -1.750 1.010 0.978", "H -3.172 -0.144 0.162", "H 2.262 1.978 -0.634", "H 2.332 0.231 0.192", "H -2.794 -0.711 1.559", "H -2.249 1.132 -1.719", "H -2.371 -1.037 -1.773", "H -3.771 -0.526 -2.240", "H 3.618 1.797 0.130"], "saddle 3": ["O 1.580 -2.206 -1.300", "Si 0.328 -1.408 -0.662", "F -0.227 -1.835 0.780", "F -0.861 -2.073 -1.558", "O 1.962 -0.542 0.704", "Si 2.037 -0.691 2.366", "O -0.920 1.507 0.798", "P -0.402 1.598 -0.670", "O 0.649 2.624 -0.830", "O -1.613 1.851 -1.634", "O 0.112 0.156 -1.062", "O -3.022 0.070 1.073", "O -3.174 -0.278 -1.679", "O 3.111 1.486 -0.464", "H 2.450 -2.025 -0.912", "H 0.856 -0.069 3.006", "H 2.088 -2.133 2.693", "H 3.270 -0.012 2.830", "H -1.758 0.928 0.957", "H -3.217 -0.162 0.136", "H 2.301 2.031 -0.618", "H 2.453 0.234 0.277", "H -2.824 -0.773 1.511", "H -2.260 1.081 -1.713", "H -2.623 -1.045 -1.920", "H -3.965 -0.324 -2.240", "H 3.667 2.009 0.133"], "the products' complex": ["O 1.731 2.316 -0.066", "Si 1.879 1.197 -1.183", "F 3.349 0.581 -1.146", "F 1.738 1.802 -2.648", "O -2.160 1.198 0.031", "Si -2.359 1.819 -1.496", "O 1.344 -1.306 1.005", "P 0.388 -1.279 -0.224", "O -1.057 -1.215 0.112", "O 0.822 -2.451 -1.147", "O 0.796 -0.010 -1.092", "O -0.255 2.291 1.612", "O 0.195 -4.822 -0.402", "O 0.732 0.155 2.980", "H 0.959 2.356 0.586", "H -2.768 0.747 -2.437", "H -3.407 2.860 -1.409", "H -1.099 2.437 -1.980", "H 1.071 -0.728 1.825", "H 0.324 0.967 2.588", "H -1.041 1.977 1.093", "H -0.510 3.130 2.026", "H -0.454 -5.231 -0.997", "H 0.958 -5.423 -0.409", "H 0.570 -3.399 -0.849", "H -1.790 0.272 0.091", "H 0.043 -0.244 3.534"]}, "run_times": ["search by a learned potential (OrbMol-v2) plus a model of solvation (27 atoms): 782 s on 32 vCPUs (AMD EPYC).", "convergence of saddles, with the descents to their ends, by B3LYP-D4 in C-PCM water, in PySCF, 7 runs (27 atoms): 796 to 1,157 s each on 16 vCPUs (AMD EPYC, Intel Xeon).", "relaxation of the lowest candidates by B3LYP-D4 in C-PCM water, in PySCF, 6 runs (27 atoms): 128 to 825 s each on 16 vCPUs (AMD EPYC).", "vibrations by B3LYP-D4 in C-PCM water, in PySCF, 9 runs (27 atoms): 504 to 885 s each on 32 vCPUs (AMD EPYC).", "def2-TZVPD single points in PySCF, in four functionals in SMD water, and in ωB97M-V also in C-PCM and a vacuum, 10 runs (27 atoms): 623 to 862 s each on 8 vCPUs (AMD EPYC).", "search by a learned potential (OrbMol-v2) plus a model of solvation, 3 runs (6 to 10 atoms): 18 to 237 s each on 4 vCPUs (AMD EPYC, Intel Xeon).", "relaxation of the lowest candidates by B3LYP-D4 in C-PCM water, in PySCF, 6 runs (6 to 17 atoms): 17 to 294 s each on 4 vCPUs (AMD EPYC, Intel Xeon).", "vibrations by B3LYP-D4 in C-PCM water, in PySCF, 3 runs (6 to 10 atoms): 21 to 150 s each on 4 vCPUs (AMD EPYC, Intel Xeon).", "search by a learned potential (OrbMol-v2) plus a model of solvation, 3 runs (12 to 17 atoms): 117 to 428 s each on 16 vCPUs (AMD EPYC, Intel Xeon).", "vibrations by B3LYP-D4 in C-PCM water, in PySCF, 3 runs (12 to 17 atoms): 139 to 213 s each on 16 vCPUs (AMD EPYC).", "def2-TZVPD single points in PySCF, in four functionals in SMD water, and in ωB97M-V also in C-PCM and a vacuum, 6 runs (6 to 17 atoms): 39 to 293 s each on 4 vCPUs (AMD EPYC, Intel Xeon)."]}